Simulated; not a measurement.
{"formula": "BaGa4", "space_group": "I4/mmm", "property": "relaxed structure and formation energy", "method": {"name": "r²SCAN", "program": "dft", "known_error": "On alloys and other crystals with few anions or none in our tests, it missed measured formation enthalpies by 0.05 eV per atom and volumes by 1.5% on average."}, "notes": ["A learned potential took the relaxation's first steps, and DFT finished it. No distortion of lower symmetry was looked for, except any that an order of spins or orbitals brings, so the crystal may be unstable against one.", "The hull is built from a list of measured and predicted phases of these elements, in the same method. Most of those were relaxed by a learned potential and then loosely by DFT, which in a few left the potential's cell as it was.", "The states at the Fermi level are averaged over about 0.1 eV.", "A label such as Ga1 counts that element's sites, in the structure's order.", "The formation energy is relative to bcc Ba and α-Ga."], "values": {"formation_energy_eV_per_atom": -0.509, "energy_above_hull_meV_per_atom": 0, "cohesive_energy_eV_per_atom": 3.19, "band_gap_eV": 0.0, "states_at_fermi_level_per_eV_per_atom": 0.25, "unenhanced_sommerfeld_coefficient_mJ_per_K2_per_mol_of_atoms": 0.58, "density_g_per_cm3": 6.18, "volume_Å3_per_atom": 22.35, "magnetic_order": "none", "dimensions_of_bonding": 3, "is_polar": false, "nearest_neighbours_Å": {"Ga–Ga": 2.61, "Ba–Ga": 3.49}, "neighbours": {"Ba": "16 Ga (8 at 3.49 and 8 at 3.52 Å)", "Ga1": "8 Ga (4 at 2.67 and 4 at 3.23 Å) and 4 Ba at 3.52 Å", "Ga2": "5 Ga (1 at 2.61 and 4 at 2.67 Å) and 4 Ba at 3.49 Å"}, "lowest_mixture_of_other_formulas": [{"formula": "Ba3Ga8", "space_group": "Immm", "share_of_atoms": 0.733, "formation_energy_eV_per_atom": -0.529, "structure_is_by_analogy": true}, {"formula": "Ga", "share_of_atoms": 0.267}], "energy_above_that_mixture_meV_per_atom": -121}, "measured": ["Measured at an unlisted temperature: a = 4.560 Å and c = 10.810 Å (Bruzzone, Acta Crystallographica 18, 1081, 1965; COD 2311014). The relaxed volume is 0.6% smaller. In the measured cell, the relaxed fractional coordinates put every atom within 0.02 Å of its measured place.", "Measured: volume 22.48 Å³/atom (diffraction)."], "structure": {"cell": {"a": 4.574, "c": 10.683}, "sites": [["Ba", "2a", 0, 0, 0], ["Ga", "4d", 0, 0.5, 0.25], ["Ga", "4e", 0, 0, 0.3781]], "relaxed_in": "r²SCAN", "before_relaxation": {"source": "a measured one from the Crystallography Open Database", "space_group": "I4/mmm", "cell": {"a": 4.56, "c": 10.81}, "sites": [["Ba", "2a", 0, 0, 0], ["Ga", "4d", 0, 0.5, 0.25], ["Ga", "4e", 0, 0, 0.377]]}}, "notes_on_the_results": {"notes": ["Learned potentials relaxed some other structures of this formula and put them higher, and DFT didn't calculate them. The nearest is in space group C2/m, and is estimated to lie about 95 meV per atom higher.", "The relaxed crystal is itself among the listed phases, one from the Materials Project, and the Materials Project or the COD lists a sample in its space group.", "No moments survive from a start with parallel spins.", "Its electrons could fill whole bands, but these overlap the next by at least 1.12 eV."]}, "run_times": {"relaxation_and_ground_state": ["r²SCAN single point, 4 runs (5 atoms): from 4 s (288 k-points, light settings) to 11 s (75 k-points, spin-polarised) on 4 vCPUs, summing to 29 s.", "r²SCAN relaxation (5 atoms, 400 k-points, 4 steps): 24 s on 4 vCPUs (Intel Xeon).", "r²SCAN single point with band energies (5 atoms, 400 k-points, bands at 184 k-points): 7 s on 4 vCPUs (AMD EPYC).", "Together these used 4.0 vCPU-minutes."]}}